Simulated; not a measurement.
{"material": "amorphous SiO₂/largely crystalline HfO₂ with an oxide layer of 75% Ca and 25% La", "family": "dipole layers between amorphous silica and largely crystalline hafnia", "design": {"dopant": "La", "codopant": "Ca", "share": 75}, "added_cations_1e14_per_cm2": {"Ca": 5.44, "La": 1.81}, "method": "Learned potentials made this structure. NEP89 quenched the two films, and PET-MAD relaxed them, and then, with every mass set to 25 u, melted the middle of the stack at 5000 K, held it at 3200 K for 4.5 ps, cooled it to 1400 K in 9 ps and then to 100 K, and relaxed it. r²SCAN at 500 eV (PAW, Γ point, dipole correction) then relaxed it for up to 12 steps, towards 0.12 eV/Å. Atoms tagged 0 stayed where the potentials put them, and those tagged 2 moved as one body. The undoped stacks' and crystalline oxides' values were calculated beforehand in the DFT code, with the same PAW files. A threshold shift is the vacuum step of a blank, which is the same stack with a layer of HfO₂, less this stack's.", "check_against_measurements": "This method missed its check: for six elements, differences between mean shifts were 0.32 V off, where 0.25 was allowed and predicting no change gives 0.44. That supports a large change's direction, and not its size. The other quantities are unchecked. No measured shift was compared for Ca.", "limits": "There is no silicon channel, gate metal or fixed charge, and the layer was put at the interface by hand. The potentials have no explicit long-range electrostatics. PET-MAD's energies favour large dipoles more than r²SCAN's do, so it probably exaggerates differences between layers. The slab's free faces can set its gap. The melt's height is fixed by an assumed volume for each oxide, which the added thickness mostly repeats.", "note": "This is one small glass. Its step scatters from glass to glass by 0.6 to 1.2 V, depending on the layer, so only the mean of many is a prediction. A state's shares are as the DFT code divides it among the atoms, and another division would give other shares.", "zero_of_the_shifts": "The blank only adds HfO₂ to HfO₂, which should shift nothing, yet its vacuum step lies 0.26 ± 0.05 V from that of the stack with no layer, for an unknown cause. So the zero of these shifts is unsure by about that much, and those from the blank were mostly more negative than the measured ones.", "threshold_shift_of_all_cells_V": {"mean": -0.811, "standard_error": 0.077, "cells": 128, "mean_from_the_stack_with_no_layer": -0.547}, "r2SCAN": {"vacuum_step_hafnia_less_silica_eV": -0.123, "slab_gap_eV": 3.808, "highest_filled_state_shares": {"Si": 0.0, "O": 0.96, "Hf": 0.04, "La": 0.0, "Ca": 0.0}, "lowest_empty_state_shares": {"Si": 0.09, "O": 0.59, "Hf": 0.02, "La": 0.12, "Ca": 0.18}, "threshold_shift_V": -1.898, "largest_force_left_eV_per_angstrom": 0.099, "dopants": {"Ca": {"effective_coordination_number": 5.04, "oxygen_bond_angstrom": 2.336, "share_of_its_oxygens_on_Si": 0.58, "share_of_its_oxygens_on_Hf": 0.54}, "La": {"effective_coordination_number": 5.33, "oxygen_bond_angstrom": 2.406, "share_of_its_oxygens_on_Si": 0.5, "share_of_its_oxygens_on_Hf": 0.5}}, "Si_O_Si_bridges": 40, "oxygens_on_one_Si": 16, "O_O_bonds": 0}, "structure_from_the_learned_potentials": {"cell_angstrom": [10.5, 10.5, 29.0], "elements": "Si O O Si O O Si O O O O O O O O O O O Si Si O Si O O O O Si Si O O Si O O Si Si O Si O Si Si O O O O Si Si O O O O O O O Si Si O O O Si Si Si O O Si O O O Si O O O Si O Hf Hf O Hf O O O Hf O O Hf O O O O O O Hf Hf Hf O O O O Hf O Hf Hf O O Hf Hf O O Hf O Hf Hf O Hf O Hf O Hf O O O O O Hf O O Hf O O O Hf O O O O O O O O O O O Hf O Hf La Ca O O Ca O O O Ca La Ca O O Ca O Ca O", "tags": "11011001011100100110111101100100010001010000011110010010001101101000101011122212211221222112121122221112122112222112111122112212112121122122111211111111111111111", "positions_angstrom": [[3.789, 9.911, 11.523], [3.654, 6.756, 9.85], [6.627, 9.704, 5.52], [6.724, 0.193, 11.823], [7.631, 4.777, 13.618], [6.718, 4.893, 7.713], [4.509, 2.993, 8.426], [5.866, 2.909, 9.318], [7.6, 8.615, 7.811], [6.463, 7.933, 15.392], [5.257, 6.062, 11.953], [7.017, 10.117, 10.275], [5.556, 5.339, 5.376], [1.045, 4.351, 6.037], [4.01, 9.754, 9.941], [8.348, 3.036, 8.377], [1.243, 9.675, 5.65], [7.4, 4.687, 10.334], [0.584, 5.763, 10.908], [0.204, 8.68, 6.427], [4.059, 8.322, 11.912], [6.47, 2.198, 16.436], [2.36, 0.056, 11.918], [0.55, 6.875, 9.729], [4.457, 6.346, 7.496], [5.072, 0.236, 12.085], [4.81, 7.18, 10.894], [7.862, 9.688, 6.596], [9.864, 2.401, 6.34], [0.426, 1.43, 10.376], [4.021, 10.445, 8.536], [7.293, 3.114, 5.928], [2.915, 6.08, 5.403], [1.057, 2.91, 10.01], [3.371, 5.82, 8.559], [4.822, 3.277, 6.847], [7.117, 3.914, 8.957], [10.31, 0.472, 12.749], [1.555, 5.878, 6.292], [8.921, 4.238, 14.447], [3.652, 4.265, 8.976], [3.831, 10.454, 5.416], [1.917, 5.953, 7.874], [3.85, 1.557, 8.626], [6.113, 4.17, 6.375], [0.726, 0.226, 11.457], [6.203, 7.708, 10.129], [1.87, 5.631, 11.852], [7.3, 1.679, 12.118], [1.891, 1.73, 6.269], [5.171, 9.845, 7.554], [0.142, 4.228, 10.529], [8.015, 0.734, 7.085], [0.844, 2.901, 6.773], [10.186, 6.812, 13.446], [9.223, 9.119, 5.918], [2.683, 10.059, 7.701], [0.941, 3.118, 8.387], [10.407, 8.348, 9.526], [7.342, 8.724, 9.453], [2.395, 0.167, 6.214], [5.368, 1.649, 17.575], [9.503, 2.819, 13.901], [8.362, 2.306, 6.906], [0.485, 9.342, 10.647], [4.749, 7.971, 5.497], [0.517, 7.113, 6.035], [4.431, 6.442, 5.882], [8.8, 8.166, 9.934], [0.293, 8.938, 8.034], [2.318, 2.958, 11.003], [5.069, 9.499, 5.955], [2.214, 0.36, 19.16], [6.311, 1.97, 19.46], [9.129, 0.284, 18.047], [3.704, 9.069, 21.804], [4.821, 7.321, 22.093], [6.186, 0.318, 23.566], [5.341, 5.772, 17.858], [3.702, 5.575, 21.805], [4.819, 0.32, 22.091], [7.621, 3.66, 19.519], [10.324, 2.053, 17.946], [7.484, 9.064, 23.194], [3.704, 2.072, 21.803], [10.358, 7.297, 19.973], [8.954, 5.567, 21.805], [6.23, 2.064, 21.607], [8.628, 0.314, 23.616], [5.863, 3.644, 16.109], [8.289, 8.577, 15.448], [2.236, 9.068, 23.198], [1.354, 5.416, 19.46], [3.38, 3.822, 23.617], [7.966, 5.635, 18.052], [10.316, 3.856, 19.927], [8.628, 3.812, 23.615], [4.818, 3.823, 22.091], [8.633, 7.316, 23.622], [7.481, 2.063, 23.192], [9.116, 7.348, 18.357], [2.513, 4.8, 14.533], [7.647, 0.347, 19.415], [2.233, 2.07, 23.193], [3.958, 7.238, 18.12], [0.937, 3.82, 23.567], [8.955, 9.064, 21.804], [1.214, 9.196, 19.549], [7.816, 2.089, 17.457], [10.072, 7.316, 22.096], [10.068, 3.815, 22.092], [0.984, 9.059, 21.614], [7.484, 5.565, 23.194], [7.918, 9.038, 17.628], [6.385, 9.139, 19.467], [3.385, 7.322, 23.624], [1.135, 2.0, 19.517], [9.427, 7.233, 16.289], [2.66, 5.583, 17.823], [9.08, 10.464, 15.543], [6.232, 9.062, 21.61], [6.192, 7.316, 23.567], [9.075, 3.83, 18.131], [5.191, 0.331, 20.05], [6.187, 3.819, 23.565], [2.233, 5.571, 23.197], [5.15, 3.773, 19.875], [0.98, 2.064, 21.609], [8.757, 4.209, 16.034], [8.579, 0.961, 13.863], [6.231, 5.566, 21.609], [10.214, 5.279, 14.152], [0.981, 5.564, 21.611], [6.791, 1.321, 15.101], [0.013, 5.513, 17.981], [3.379, 0.322, 23.616], [8.953, 2.063, 21.801], [7.569, 7.443, 19.7], [0.942, 7.315, 23.572], [0.938, 0.32, 23.566], [2.305, 3.582, 19.318], [6.493, 5.552, 19.516], [5.059, 7.25, 19.989], [10.069, 0.314, 22.092], [1.328, 6.33, 16.076], [7.642, 6.502, 11.847], [2.339, 7.536, 19.333], [10.446, 9.135, 18.005], [6.768, 5.645, 16.023], [5.077, 8.946, 17.999], [1.057, 7.47, 13.896], [8.818, 7.597, 13.703], [4.962, 9.437, 15.944], [1.467, 3.58, 13.093], [3.177, 6.641, 13.396], [3.351, 7.743, 16.195], [10.222, 0.314, 19.953], [6.29, 3.682, 12.019], [7.487, 9.873, 13.001], [4.086, 3.797, 17.78], [9.908, 6.358, 11.884]]}, "structure_after_r2SCAN": {"cell_angstrom": [10.5, 10.5, 29.0], "elements": "Si O O Si O O Si O O O O O O O O O O O Si Si O Si O O O O Si Si O O Si O O Si Si O Si O Si Si O O O O Si Si O O O O O O O Si Si O O O Si Si Si O O Si O O O Si O O O Si O Hf Hf O Hf O O O Hf O O Hf O O O O O O Hf Hf Hf O O O O Hf O Hf Hf O O Hf Hf O O Hf O Hf Hf O Hf O Hf O Hf O O O O O Hf O O Hf O O O Hf O O O O O O O O O O O Hf O Hf La Ca O O Ca O O O Ca La Ca O O Ca O Ca O", "tags": "11011001011100100110111101100100010001010000011110010010001101101000101011122212211221222112121122221112122112222112111122112212112121122122111211111111111111111", "positions_angstrom": [[3.816, 9.877, 11.501], [3.642, 6.78, 9.828], [6.627, 9.704, 5.52], [6.724, 0.197, 11.712], [7.621, 4.766, 13.431], [6.718, 4.893, 7.713], [4.509, 2.993, 8.426], [5.868, 2.904, 9.304], [7.6, 8.615, 7.811], [6.324, 7.836, 14.968], [5.228, 6.002, 11.9], [6.969, 10.129, 10.164], [5.556, 5.339, 5.376], [1.045, 4.351, 6.037], [4.003, 9.719, 9.918], [8.348, 3.036, 8.377], [1.243, 9.675, 5.65], [7.395, 4.688, 10.317], [0.572, 5.664, 10.808], [0.204, 8.68, 6.427], [4.102, 8.301, 11.907], [6.359, 2.093, 16.079], [2.389, -0.0, 11.916], [0.481, 6.78, 9.622], [4.457, 6.346, 7.496], [5.085, 0.235, 12.031], [4.807, 7.155, 10.877], [7.862, 9.688, 6.596], [9.864, 2.401, 6.34], [0.469, 1.305, 10.296], [4.021, 10.445, 8.536], [7.293, 3.114, 5.928], [2.915, 6.08, 5.403], [1.061, 2.811, 9.986], [3.371, 5.82, 8.559], [4.822, 3.277, 6.847], [7.117, 3.914, 8.957], [10.354, 0.388, 12.683], [1.555, 5.878, 6.292], [8.912, 4.184, 14.214], [3.652, 4.265, 8.976], [3.831, 10.454, 5.416], [1.917, 5.953, 7.874], [3.85, 1.557, 8.626], [6.113, 4.17, 6.375], [0.778, 0.129, 11.408], [6.204, 7.689, 10.112], [1.873, 5.587, 11.729], [7.322, 1.67, 11.965], [1.891, 1.73, 6.269], [5.171, 9.845, 7.554], [0.14, 4.105, 10.516], [8.015, 0.734, 7.085], [0.844, 2.901, 6.773], [10.159, 6.778, 13.249], [9.223, 9.119, 5.918], [2.683, 10.059, 7.701], [0.941, 3.118, 8.387], [10.41, 8.288, 9.507], [7.338, 8.712, 9.436], [2.395, 0.167, 6.214], [5.224, 1.528, 17.159], [9.502, 2.789, 13.622], [8.362, 2.306, 6.906], [0.569, 9.22, 10.635], [4.749, 7.971, 5.497], [0.517, 7.113, 6.035], [4.431, 6.442, 5.882], [8.803, 8.19, 9.929], [0.293, 8.938, 8.034], [2.346, 2.858, 10.94], [5.069, 9.499, 5.955], [2.09, 0.163, 18.744], [6.184, 1.808, 19.075], [9.034, 0.12, 17.662], [3.596, 8.88, 21.418], [4.714, 7.132, 21.706], [6.079, 0.129, 23.179], [5.241, 5.599, 17.453], [3.595, 5.386, 21.418], [4.712, 0.131, 21.704], [7.514, 3.482, 19.232], [10.21, 1.877, 17.568], [7.377, 8.875, 22.807], [3.596, 1.883, 21.416], [10.243, 7.132, 19.604], [8.847, 5.378, 21.418], [6.123, 1.875, 21.22], [8.522, 0.125, 23.229], [5.769, 3.524, 15.665], [8.121, 8.504, 15.166], [2.129, 8.879, 22.811], [1.253, 5.219, 19.102], [3.272, 3.633, 23.23], [7.847, 5.437, 17.75], [10.23, 3.662, 19.558], [8.521, 3.624, 23.228], [4.711, 3.634, 21.704], [8.526, 7.127, 23.235], [7.374, 1.874, 22.805], [8.959, 7.17, 18.034], [2.475, 4.732, 14.449], [7.532, 0.195, 19.02], [2.126, 1.881, 22.806], [3.884, 7.064, 17.757], [0.83, 3.632, 23.18], [8.848, 8.875, 21.418], [1.078, 9.014, 19.163], [7.653, 1.989, 17.153], [9.966, 7.127, 21.71], [9.962, 3.626, 21.705], [0.877, 8.87, 21.227], [7.377, 5.376, 22.807], [7.767, 8.879, 17.286], [6.281, 8.999, 19.079], [3.278, 7.134, 23.237], [1.037, 1.801, 19.134], [9.132, 7.03, 15.949], [2.565, 5.423, 17.485], [9.023, 10.394, 15.377], [6.125, 8.873, 21.223], [6.084, 7.127, 23.18], [8.958, 3.652, 17.842], [5.08, 0.156, 19.648], [6.08, 3.63, 23.178], [2.126, 5.382, 22.81], [5.021, 3.605, 19.459], [0.873, 1.875, 21.222], [8.686, 4.036, 15.772], [8.6, 0.917, 13.693], [6.124, 5.377, 21.222], [10.185, 5.256, 13.996], [0.874, 5.375, 21.224], [6.754, 1.205, 14.782], [-0.111, 5.363, 17.656], [3.272, 0.133, 23.229], [8.846, 1.874, 21.414], [7.428, 7.275, 19.344], [0.835, 7.126, 23.185], [0.831, 0.131, 23.18], [2.188, 3.382, 18.889], [6.35, 5.352, 19.151], [4.916, 7.046, 19.596], [9.962, 0.126, 21.705], [1.182, 6.329, 15.871], [7.606, 6.488, 11.775], [2.206, 7.388, 18.885], [10.322, 8.919, 17.596], [6.73, 5.536, 15.699], [4.978, 8.772, 17.604], [1.026, 7.441, 13.689], [8.813, 7.612, 13.439], [4.778, 9.315, 15.574], [1.458, 3.511, 13.014], [3.2, 6.598, 13.398], [3.287, 7.57, 15.788], [10.118, 0.124, 19.56], [6.251, 3.656, 11.967], [7.521, 9.838, 12.83], [3.952, 3.652, 17.336], [9.862, 6.247, 11.73]]}, "run_times": ["melt and quench of 2 cells with the learned potential PET-MAD, 64 runs (161 atoms): 1,942 to 5,912 s each on 4 vCPUs (AMD EPYC, Intel Xeon).", "r²SCAN relaxation, 128 runs (161 atoms): 113 to 760 s each on 16 vCPUs (AMD EPYC, Intel Xeon).", "HSE06 single point, 4 runs (161 atoms): 579 to 783 s each on 16 vCPUs (AMD EPYC, Intel Xeon)."]}